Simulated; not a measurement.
{"formula": "RbFe3P3O8F6", "space_group": "C2/c", "property": "electric field gradients and quadrupole couplings", "method": {"name": "r²SCAN+U (U = 2.5 eV on Fe)", "program": "dft", "known_error": "In our tests on 74 crystals, none a known magnet or with a U, 83 quadrupole couplings lay typically 10% from the measured ones, but small ones can be far off, and in four salts with nearly degenerate d orbitals Fe's Mössbauer splittings were mostly 1.6 to 3 times too large."}, "notes": ["The gradients are for atoms at rest. Vzz is the tensor's principal value of largest size. A coupling is the size of eQVzz/h, for the isotope's tabulated quadrupole moment Q (Stone, IAEA, INDC(NDS)-0833, 2021). A site's number counts its element's sites in the structure's order.", "The gradients are those of the magnetic state, whose order, uneven filling of the orbitals or slight distortion can give a site a gradient or an asymmetry that the structure's symmetry forbids. Where it makes a site's atoms differ, the largest is given. An NQR line leaves out the hyperfine field of that order, which would split it.", "The remaining notes are on the crystal's structure and ground state.", "In our tests on oxides, the gap in r²SCAN with a U missed measured ones by 0.5 eV on average, and was about as often too wide as too narrow.", "r²SCAN+U can choose the wrong magnetic order, or give one to a crystal that really has none."], "caution": "The crystal's structure or ground state is in some doubt; see the notes after the results.", "values": {"sites": {"Rb": {"Vzz_1e21_V_per_m2": -4.25, "asymmetry": 0.37, "Vzz_axis": "at 20° to its shortest bond (to O)", "isotope": "87Rb", "quadrupole_coupling_size_MHz": 13.7, "highest_NQR_line_MHz": 7.03}, "Fe1": {"Vzz_1e21_V_per_m2": 19.1, "asymmetry": 0.17}, "Fe2": {"Vzz_1e21_V_per_m2": 16.6, "asymmetry": 0.08}, "P1": {"Vzz_1e21_V_per_m2": -9.35, "asymmetry": 0.56}, "P2": {"Vzz_1e21_V_per_m2": 7.66, "asymmetry": 0.19}, "O1": {"Vzz_1e21_V_per_m2": 8.54, "asymmetry": 0.28, "isotope": "17O", "quadrupole_coupling_size_MHz": 5.29, "highest_NQR_line_MHz": 1.56}, "O2": {"Vzz_1e21_V_per_m2": 9.25, "asymmetry": 0.28, "isotope": "17O", "quadrupole_coupling_size_MHz": 5.72, "highest_NQR_line_MHz": 1.69}, "O3": {"Vzz_1e21_V_per_m2": 9.47, "asymmetry": 0.26, "isotope": "17O", "quadrupole_coupling_size_MHz": 5.86, "highest_NQR_line_MHz": 1.74}, "O4": {"Vzz_1e21_V_per_m2": 9.31, "asymmetry": 0.44, "isotope": "17O", "quadrupole_coupling_size_MHz": 5.76, "highest_NQR_line_MHz": 1.67}, "F1": {"Vzz_1e21_V_per_m2": 17.1, "asymmetry": 0.06}, "F2": {"Vzz_1e21_V_per_m2": 16.9, "asymmetry": 0.03}, "F3": {"Vzz_1e21_V_per_m2": -5.88, "asymmetry": 0.75}}}, "structure": {"cell": {"a": 19.874, "b": 7.58, "c": 7.816, "beta": 102.13}, "sites": [["Rb", "4e", 0, 0.1621, 0.25], ["Fe", "4c", 0.25, 0.25, 0], ["Fe", "8f", 0.1634, 0.476, 0.3053], ["P", "4e", 0, 0.6254, 0.25], ["P", "8f", 0.1704, 0.1494, 0.582], ["O", "8f", 0.0568, 0.4727, 0.6982], ["O", "8f", 0.1436, 0.2476, 0.4138], ["O", "8f", 0.1874, 0.2673, 0.7421], ["O", "8f", 0.2258, 0.0151, 0.5777], ["F", "8f", 0.0293, 0.2372, 0.8959], ["F", "8f", 0.105, 0.039, 0.6063], ["F", "8f", 0.1693, 0.38, 0.0587]], "relaxed_in": "r²SCAN+U (U = 2.5 eV on Fe)", "starting_structure": "a calculated one from the Materials Project"}, "ground_state": {"method": "r²SCAN+U", "program": "dft", "energy_above_hull_meV_per_atom": 1, "magnetic_order": "antiferromagnetic"}, "notes_on_the_results": {"notes": ["The remaining notes are on the crystal's structure and ground state.", "The electrons with a U may settle in several states, and this is the lowest that a search found in this cell."]}, "run_times": {"this_property": ["r²SCAN+U single point with electric field gradients (42 atoms, 75 k-points, spin-polarised): 2.8 min on 16 vCPUs (AMD EPYC)."]}}